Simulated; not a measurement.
{"formula": "Nd2MgCu2", "space_group": "P4/mbm", "property": "Raman spectrum", "method": {"name": "harmonic modes at Γ, from force constants by perturbation theory in r²SCAN", "program": "Our DFT code, with our own scripts for the modes and their symmetries", "known_error": "In our tests on 8 metals, half of 23 measured Raman lines were met within 2.1%, but three were 13 to 15% off."}, "notes": ["The lines' areas aren't calculated.", "The k-points can move a metal's low modes far: in our tests a denser mesh raised one by half in one metal, and made a large imaginary one real in another.", "Our tests of these vibrations against measurement had no crystal with a partly filled 4f shell in the core.", "The remaining notes are on the crystal's structure and ground state.", "Nd is calculated as trivalent, with its 4f electrons held in the core, so their moment and levels are left out. Its PAW file is pslibrary's, regenerated with an added f projector that was set by agreement with VASP."], "caution": "Some of these results are doubtful; see the notes after them.", "values": {"lines_allowed_by_symmetry": 8, "strongest_line_cm-1": null, "strongest_line_percent_of_area": null, "strongest_line_efficiency_1e-9_per_cm_per_sr": null, "total_efficiency_1e-9_per_cm_per_sr": null, "lines": [{"frequency_cm-1": 59, "symmetry": "A1g", "kinetic_energy_and_motion": "Nd 83%, Cu 17%"}, {"frequency_cm-1": 64, "symmetry": "B1g", "kinetic_energy_and_motion": "Nd 79%, Cu 21%"}, {"frequency_cm-1": 79, "symmetry": "Eg", "kinetic_energy_and_motion": "Nd 92%"}, {"frequency_cm-1": 108, "symmetry": "B1g", "kinetic_energy_and_motion": "Cu 79%, Nd 21%"}, {"frequency_cm-1": 112, "symmetry": "B2g", "kinetic_energy_and_motion": "Nd 99%"}, {"frequency_cm-1": 133, "symmetry": "Eg", "kinetic_energy_and_motion": "Cu 92%"}, {"frequency_cm-1": 139, "symmetry": "B2g", "kinetic_energy_and_motion": "Cu 99%"}, {"frequency_cm-1": 143, "symmetry": "A1g", "kinetic_energy_and_motion": "Cu 83%, Nd 17%"}], "optical_modes_by_where_symmetry_allows_them": {"Raman": "2A1g + 2B1g + 2B2g + 2Eg", "infrared": "2A2u + 5Eu", "neither Raman nor infrared": "A1u + 2A2g + 2B1u"}}, "structure": {"cell": {"a": 7.859, "c": 3.767}, "sites": [["Nd", "4g", 0.1711, 0.6711, 0], ["Mg", "2b", 0, 0, 0.5], ["Cu", "4h", 0.3801, 0.8801, 0.5]], "relaxed_in": "r²SCAN", "starting_structure": "a measured one from the Crystallography Open Database"}, "ground_state": {"method": "r²SCAN", "program": "our DFT code", "energy_above_hull_meV_per_atom": 0, "magnetic_order_without_4f_moments": "none"}, "notes_on_the_results": {"notes": ["In r²SCAN the crystal has no gap, so any laser would be in resonance.", "A separate calculation of its harmonic spectrum, by frozen waves, found no imaginary mode at its own wavevectors."]}, "run_times": {"this_property": ["Our DFT code, r²SCAN DFPT Γ-point phonons with their ground state (10 atoms, 400 k-points): 13 min on 16 vCPUs (Intel Xeon)."]}}